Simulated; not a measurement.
{"formula": "RuP2", "space_group": "Pnnm", "property": "shifts of the vibrations at Γ with pressure", "method": {"name": "harmonic modes at Γ, from force constants by perturbation theory in r²SCAN, in cells with 2% less and more volume, with the shape and atoms relaxed", "program": "The DFT code, with our own scripts for the modes and their slopes", "known_error": "In our tests on 14 insulators without moments, half of 62 measured slopes, all under 10 cm⁻¹ per GPa, were met within 0.4, and nine in ten within 1.1."}, "notes": ["A Grüneisen parameter is −d ln ν/d ln V, and a slope is that times the frequency over the bulk modulus, both at zero pressure and 0 K.", "Polar modes are taken at their transverse frequencies.", "In our tests, two codes' Grüneisen parameters differed by up to 0.15 for lines above 170 cm⁻¹, and mostly by up to 0.4 for those from 90 to 150, and none under 90 was compared."], "structure": {"cell": {"a": 5.116, "b": 5.902, "c": 2.896}, "sites": [["Ru", "2a", 0, 0, 0], ["P", "4g", 0.1628, 0.3736, 0]], "relaxed_in": "r²SCAN", "starting_structure": "a measured one from the Crystallography Open Database"}, "values": {"highest_mode_slope_cm-1_per_GPa": 3.1, "highest_mode_gruneisen_parameter": 1.21, "least_gruneisen_parameter_of_modes_from_50_cm-1": 0.89, "modes": [{"frequency_cm-1": 198, "symmetry": "Au", "allowed_in": "neither Raman nor infrared", "gruneisen_parameter": 0.89, "slope_cm-1_per_GPa": 0.9, "kinetic_energy_and_motion": "Ru 97%"}, {"frequency_cm-1": 211, "symmetry": "B2u", "allowed_in": "infrared", "gruneisen_parameter": 1.09, "slope_cm-1_per_GPa": 1.2, "kinetic_energy_and_motion": "Ru 79%, P 21%"}, {"frequency_cm-1": 224, "symmetry": "Au", "allowed_in": "neither Raman nor infrared", "gruneisen_parameter": 1.83, "slope_cm-1_per_GPa": 2.1, "kinetic_energy_and_motion": "P 97%"}, {"frequency_cm-1": 225, "symmetry": "B3u", "allowed_in": "infrared", "gruneisen_parameter": 1.36, "slope_cm-1_per_GPa": 1.6, "kinetic_energy_and_motion": "Ru 98%"}, {"frequency_cm-1": 266, "symmetry": "B2g", "allowed_in": "Raman", "gruneisen_parameter": 0.98, "slope_cm-1_per_GPa": 1.3, "kinetic_energy_and_motion": "P 100%"}, {"frequency_cm-1": 271, "symmetry": "B1u", "allowed_in": "infrared", "gruneisen_parameter": 1.6, "slope_cm-1_per_GPa": 2.2, "kinetic_energy_and_motion": "P 62%, Ru 38%"}, {"frequency_cm-1": 277, "symmetry": "B3g", "allowed_in": "Raman", "gruneisen_parameter": 0.9, "slope_cm-1_per_GPa": 1.3, "kinetic_energy_and_motion": "P 100%"}, {"frequency_cm-1": 287, "symmetry": "B2u", "allowed_in": "infrared", "gruneisen_parameter": 1.04, "slope_cm-1_per_GPa": 1.5, "kinetic_energy_and_motion": "P 73%, Ru 27%"}, {"frequency_cm-1": 298, "symmetry": "B3u", "allowed_in": "infrared", "gruneisen_parameter": 1.01, "slope_cm-1_per_GPa": 1.5, "kinetic_energy_and_motion": "P 87%"}, {"frequency_cm-1": 360, "symmetry": "B3u", "allowed_in": "infrared", "gruneisen_parameter": 2.16, "slope_cm-1_per_GPa": 4.0, "kinetic_energy_and_motion": "P 73%, Ru 27%; stretches Ru–P"}, {"frequency_cm-1": 368, "symmetry": "B2u", "allowed_in": "infrared", "gruneisen_parameter": 2.15, "slope_cm-1_per_GPa": 4.0, "kinetic_energy_and_motion": "P 68%, Ru 32%; stretches Ru–P"}, {"frequency_cm-1": 423, "symmetry": "Ag", "allowed_in": "Raman", "gruneisen_parameter": 1.25, "slope_cm-1_per_GPa": 2.7, "kinetic_energy_and_motion": "P 100%; stretches Ru–P"}, {"frequency_cm-1": 445, "symmetry": "Ag", "allowed_in": "Raman", "gruneisen_parameter": 1.56, "slope_cm-1_per_GPa": 3.5, "kinetic_energy_and_motion": "P 100%; stretches P–P"}, {"frequency_cm-1": 488, "symmetry": "B1g", "allowed_in": "Raman", "gruneisen_parameter": 1.47, "slope_cm-1_per_GPa": 3.6, "kinetic_energy_and_motion": "P 100%; stretches P–P"}, {"frequency_cm-1": 507, "symmetry": "B1g", "allowed_in": "Raman", "gruneisen_parameter": 1.21, "slope_cm-1_per_GPa": 3.1, "kinetic_energy_and_motion": "P 100%; stretches Ru–P"}], "bulk_modulus_GPa": 197, "percent_change_of_axes_for_1_percent_of_volume": {"a": 0.24, "b": 0.29, "c": 0.47}}, "ground_state": {"method": "r²SCAN", "program": "dft", "energy_above_hull_meV_per_atom": 0, "magnetic_order": "none"}, "notes_on_the_results": {"notes": ["A separate calculation of its harmonic spectrum, by frozen waves, found no imaginary mode at its own wavevectors.", "The remaining notes are on the crystal's structure and ground state.", "At its size, the gap in r²SCAN is typically 20 to 40% too narrow, by our tests, and can be under half the real one."]}, "run_times": {"this_property": ["r²SCAN relaxation in a fixed cell, 6 runs (6 atoms, 450 k-points): from 10 s (1 step) to 15 s (3 steps) on 4 vCPUs (AMD EPYC), summing to 78 s.", "r²SCAN DFPT Γ-point phonons with their ground state, 3 runs (6 atoms, 270 k-points): 14 to 16 s each on 16 vCPUs (AMD EPYC), summing to 46 s.", "Together these used 17 vCPU-minutes."]}}